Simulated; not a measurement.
{"material": "monolayer MoSe₂ on Tl(10-10)", "family": "contacts to monolayer semiconductors", "design": {"channel": "MoSe2", "contact": "Tl", "face": "(10-10)"}, "system": "monolayer MoSe₂ on Tl(10-10)", "channel": "MoSe₂", "contact": "Tl", "contact_structure": "hcp", "contact_face": "(10-10)", "method": "One unstrained sheet on a slab of the contact, relaxed in r²SCAN+rVV10 by our DFT code, with 0.1 eV of Gaussian smearing, from a structure that the learned potential PET-MAD had chosen and relaxed. The free sheet's HSE06 band edges, with spin–orbit shifts from r²SCAN in VASP, are placed by the electrostatic potential at the sheet's innermost atoms. The values are the cells' weighted mean.", "check_against_measurements": {"summary": "Against published spectra of 18 monolayers on clean conductors (such as those of Bruix et al.), hole barriers were 0.20 eV off (root mean square, and 0.64 at worst), and the change from one channel to another 0.13 eV off, while three monolayer transistors' electron barriers (Xing et al. and Liu et al.) were 0.16 to 0.63 eV under the calculated ones. The change from one contact to another is much less sure: in those spectra it was 0.23 eV off, no better than predicting no change (0.20), and in devices, mostly of thicker flakes that were calculated as one sheet, it was 0.34 eV off against 0.42, a gain that rests on one laboratory's series, with only 5 of 14 large calculated changes measured at half their size or more. One more measured contact gave no result, as its relaxation didn't settle. A later comparison, with one spectrum each of MoSSe, WSSe, PtTe₂, phosphorene, arsenene and PbI₂ (such as that of Sakano et al.), was worse: their hole barriers were 0.38 eV off (0.73 for phosphorene), and a change of channel 0.41 eV, against 0.73 for predicting none. Beyond those, only the dichalcogenides of Mo and W, PtSe₂, InSe and GaSe were compared. The other properties, the metallic compounds and most of the other contacts weren't.", "properties": {"electron barrier": {"bar": "missed, with an error of 0.23 eV in a change of contact in spectra, against 0.20 for predicting no change, though it met the bar in devices and, over all the spectra, for a change of channel", "least_change_taken_as_resolved": "0.45 eV"}, "hole barrier": {"bar": "missed, with an error of 0.23 eV in a change of contact in spectra, against 0.20 for predicting no change, though it met the bar in devices and, over all the spectra, for a change of channel", "least_change_taken_as_resolved": "0.45 eV"}}, "failed": {"a barrier's change between two contacts, against spectra": "an error in a change of 0.23 eV, against a bar of 0.40 and 0.20 for predicting no change, though it beat that against devices"}}, "limits": "This is an ideal, clean and static contact to an undoped sheet, unlike a metal that is evaporated straight onto one. The free sheet's edges are moved rigidly, which leaves out the contact's screening of the gap and the mixing of their states. Barriers read from transistors can be far lower. Only pure Fe, Co and Ni have spin, and no charge density wave is looked for. The sheet can shift one thin slab's work function by up to about 0.3 eV.", "definitions": "The electron barrier is the sheet's conduction edge less the Fermi level, and the hole barrier the Fermi level less its valence edge. The spacing is between the two facing planes of atoms. The work of separation parts the two without letting either relax.", "free_sheet": {"structure": "2H", "lattice_A": [3.304, 3.304], "ionisation_energy_eV": 5.622, "electron_affinity_eV": 3.817}, "values": {"electron_barrier_eV": 0.398, "hole_barrier_eV": 1.408, "work_function_of_slab_underside_eV": 3.67, "vacuum_level_change_on_adding_sheet_eV": 0.555, "rigid_work_of_separation_J_per_m2": 0.417, "spacing_between_outer_planes_A": 3.029}, "cells": [{"contact_thickness": "6 planes", "contact_strains": [0.0055, -0.0182], "area_A2": 94.52, "weight": 0.5, "values": {"electron_barrier_eV": 0.433, "hole_barrier_eV": 1.372, "work_function_of_slab_underside_eV": 3.721, "vacuum_level_change_on_adding_sheet_eV": 0.538, "rigid_work_of_separation_J_per_m2": 0.418, "spacing_between_outer_planes_A": 3.013}, "largest_force_eV_per_A": 0.037, "structure_from_learned_potential": {"cell_A": [[-1.652, 8.583, 0.0], [-9.911, -5.722, 0.0], [0.0, 0.0, 27.183]], "symbols": ["Mo", "Se", "Se", "Mo", "Se", "Se", "Mo", "Se", "Se", "Mo", "Se", "Se", "Mo", "Se", "Se", "Mo", "Se", "Se", "Mo", "Se", "Se", "Mo", "Se", "Se", "Mo", "Se", "Se", "Mo", "Se", "Se", "Tl", "Tl", "Tl", "Tl", "Tl", "Tl", "Tl", "Tl", "Tl", "Tl", "Tl", "Tl", "Tl", "Tl", "Tl", "Tl", "Tl", "Tl", "Tl", "Tl", "Tl", "Tl", "Tl", "Tl", "Tl", "Tl", "Tl", "Tl", "Tl", "Tl"], "positions_A": [[-11.968, 1.069, 18.527], [-11.966, 2.982, 20.179], [-11.971, 2.981, 16.888], [-13.629, 3.934, 18.524], [-13.619, 5.843, 20.18], [-13.618, 5.846, 16.881], [-8.665, 1.076, 18.521], [-8.664, 2.979, 20.179], [-8.661, 2.981, 16.856], [-10.309, 3.939, 18.519], [-10.314, 5.839, 20.181], [-10.315, 5.841, 16.852], [-11.959, 6.795, 18.523], [-11.965, 8.701, 20.182], [-11.971, 8.702, 16.871], [-7.013, 3.928, 18.52], [-7.013, 5.839, 20.175], [-7.006, 5.837, 16.874], [-8.67, 6.791, 18.518], [-8.665, 8.7, 20.176], [-8.661, 8.702, 16.869], [-3.712, 3.938, 18.522], [-3.71, 5.842, 20.182], [-3.705, 5.844, 16.864], [-5.356, 6.798, 18.52], [-5.363, 8.7, 20.183], [-5.362, 8.701, 16.857], [-7.008, 9.651, 18.521], [-7.014, 11.559, 20.179], [-7.009, 11.558, 16.87], [0.001, 0.024, 13.746], [-2.659, 2.265, 13.778], [-6.272, -1.656, 13.838], [-5.281, 4.57, 13.872], [-8.924, 0.639, 13.845], [-2.154, 5.435, 13.084], [-3.135, -0.885, 13.077], [-8.423, 3.793, 13.08], [-5.792, 1.458, 13.017], [-9.43, -2.523, 13.129], [-10.241, 1.717, 10.761], [-1.322, 1.144, 10.761], [-6.607, 5.722, 10.761], [-3.964, 3.433, 10.761], [-7.598, -0.572, 10.761], [-0.826, 4.292, 10.062], [-3.469, 6.58, 10.062], [-7.103, 2.575, 10.062], [-4.46, 0.286, 10.062], [-8.094, -3.719, 10.062], [-8.92, 0.572, 7.811], [-11.563, 2.861, 7.811], [-5.286, 4.578, 7.811], [-2.643, 2.289, 7.811], [-6.277, -1.717, 7.811], [-9.415, -2.575, 7.0], [-2.147, 5.436, 7.0], [-5.781, 1.43, 7.0], [-3.138, -0.858, 7.0], [-8.424, 3.719, 7.0]]}, "structure_after_dft": {"cell_A": [[-1.652, 8.583, 0.0], [-9.911, -5.722, 0.0], [0.0, 0.0, 27.183]], "symbols": ["Mo", "Se", "Se", "Mo", "Se", "Se", "Mo", "Se", "Se", "Mo", "Se", "Se", "Mo", "Se", "Se", "Mo", "Se", "Se", "Mo", "Se", "Se", "Mo", "Se", "Se", "Mo", "Se", "Se", "Mo", "Se", "Se", "Tl", "Tl", "Tl", "Tl", "Tl", "Tl", "Tl", "Tl", "Tl", "Tl", "Tl", "Tl", "Tl", "Tl", "Tl", "Tl", "Tl", "Tl", "Tl", "Tl", "Tl", "Tl", "Tl", "Tl", "Tl", "Tl", "Tl", "Tl", "Tl", "Tl"], "positions_A": [[-11.97, 1.066, 18.563], [-11.964, 2.982, 20.214], [-11.973, 2.98, 16.921], [-13.626, 3.935, 18.561], [-13.62, 5.845, 20.215], [-13.61, 5.847, 16.908], [-8.661, 1.073, 18.547], [-8.659, 2.977, 20.206], [-8.665, 2.976, 16.87], [-10.307, 3.936, 18.551], [-10.304, 5.84, 20.212], [-10.312, 5.84, 16.875], [-11.956, 6.794, 18.561], [-11.959, 8.704, 20.215], [-11.972, 8.699, 16.896], [-7.01, 3.923, 18.544], [-7.008, 5.835, 20.199], [-7.004, 5.833, 16.887], [-8.662, 6.792, 18.545], [-8.662, 8.697, 20.203], [-8.662, 8.701, 16.88], [-3.71, 3.938, 18.55], [-3.713, 5.839, 20.213], [-3.703, 5.841, 16.875], [-5.354, 6.795, 18.545], [-5.363, 8.696, 20.211], [-5.355, 8.702, 16.872], [-7.008, 9.648, 18.548], [-7.011, 11.558, 20.204], [-7.004, 11.554, 16.881], [0.014, 0.007, 13.789], [-2.707, 2.227, 13.862], [-6.29, -1.658, 13.888], [-5.285, 4.599, 13.92], [-8.918, 0.625, 13.91], [-2.148, 5.406, 12.997], [-3.139, -0.887, 12.974], [-8.422, 3.776, 12.979], [-5.817, 1.465, 12.945], [-9.443, -2.541, 12.997], [-10.241, 1.717, 10.878], [-1.322, 1.144, 10.878], [-6.607, 5.722, 10.878], [-3.964, 3.433, 10.878], [-7.598, -0.572, 10.878], [-0.826, 4.292, 9.904], [-3.469, 6.58, 9.904], [-7.103, 2.575, 9.904], [-4.46, 0.286, 9.904], [-8.094, -3.719, 9.904], [-8.92, 0.572, 7.847], [-11.563, 2.861, 7.847], [-5.286, 4.578, 7.847], [-2.643, 2.289, 7.847], [-6.277, -1.717, 7.847], [-9.415, -2.575, 6.908], [-2.147, 5.436, 6.908], [-5.781, 1.43, 6.908], [-3.138, -0.858, 6.908], [-8.424, 3.719, 6.908]]}}, {"contact_thickness": "8 planes", "contact_strains": [0.0055, -0.0182], "area_A2": 94.52, "weight": 0.5, "values": {"electron_barrier_eV": 0.362, "hole_barrier_eV": 1.443, "work_function_of_slab_underside_eV": 3.619, "vacuum_level_change_on_adding_sheet_eV": 0.571, "rigid_work_of_separation_J_per_m2": 0.417, "spacing_between_outer_planes_A": 3.046}, "largest_force_eV_per_A": 0.02, "structure_from_learned_potential": {"cell_A": [[-1.652, 8.583, 0.0], [-9.911, -5.722, 0.0], [0.0, 0.0, 30.425]], "symbols": ["Mo", "Se", "Se", "Mo", "Se", "Se", "Mo", "Se", "Se", "Mo", "Se", "Se", "Mo", "Se", "Se", "Mo", "Se", "Se", "Mo", "Se", "Se", "Mo", "Se", "Se", "Mo", "Se", "Se", "Mo", "Se", "Se", "Tl", "Tl", "Tl", "Tl", "Tl", "Tl", "Tl", "Tl", "Tl", "Tl", "Tl", "Tl", "Tl", "Tl", "Tl", "Tl", "Tl", "Tl", "Tl", "Tl", "Tl", "Tl", "Tl", "Tl", "Tl", "Tl", "Tl", "Tl", "Tl", "Tl", "Tl", "Tl", "Tl", "Tl", "Tl", "Tl", "Tl", "Tl", "Tl", "Tl"], "positions_A": [[-9.529, -3.311, 21.761], [-9.538, -1.408, 23.424], [-9.535, -1.407, 20.1], [-11.183, -0.458, 21.762], [-11.188, 1.454, 23.418], [-11.181, 1.452, 20.117], [-6.237, -3.316, 21.769], [-6.229, -1.4, 23.419], [-6.231, -1.4, 20.135], [-7.893, -0.447, 21.766], [-7.884, 1.46, 23.423], [-7.879, 1.462, 20.116], [-9.534, 2.416, 21.763], [-9.538, 4.317, 23.425], [-9.532, 4.319, 20.098], [-4.568, -0.444, 21.762], [-4.575, 1.457, 23.425], [-4.58, 1.458, 20.098], [-6.225, 2.409, 21.768], [-6.228, 4.319, 23.423], [-6.235, 4.317, 20.122], [-1.279, -0.456, 21.76], [-1.276, 1.455, 23.415], [-1.268, 1.456, 20.114], [-2.932, 2.411, 21.76], [-2.928, 4.317, 23.418], [-2.926, 4.321, 20.106], [-4.578, 5.278, 21.761], [-4.578, 7.179, 23.422], [-4.578, 7.181, 20.092], [0.004, -0.012, 17.095], [-2.625, 2.366, 17.138], [-6.283, -1.727, 16.992], [-5.275, 4.627, 17.036], [-8.92, 0.527, 17.083], [-2.141, 5.468, 16.209], [-3.152, -0.782, 16.329], [-8.411, 3.68, 16.299], [-5.774, 1.451, 16.304], [-9.4, -2.617, 16.257], [-10.241, 1.717, 14.02], [-1.322, 1.144, 14.02], [-6.607, 5.722, 14.02], [-3.964, 3.433, 14.02], [-7.598, -0.572, 14.02], [-0.826, 4.292, 13.163], [-3.469, 6.58, 13.163], [-7.103, 2.575, 13.163], [-4.46, 0.286, 13.163], [-8.094, -3.719, 13.163], [-8.92, 0.572, 11.024], [-11.563, 2.861, 11.024], [-5.286, 4.578, 11.024], [-2.643, 2.289, 11.024], [-6.277, -1.717, 11.024], [-9.415, -2.575, 10.096], [-2.147, 5.436, 10.096], [-5.781, 1.43, 10.096], [-3.138, -0.858, 10.096], [-8.424, 3.719, 10.096], [-7.598, -0.572, 7.978], [-10.241, 1.717, 7.978], [-3.964, 3.433, 7.978], [-1.322, 1.144, 7.978], [-6.607, 5.722, 7.978], [-8.094, -3.719, 7.0], [-10.737, -1.43, 7.0], [-4.46, 0.286, 7.0], [-3.469, 6.58, 7.0], [-7.103, 2.575, 7.0]]}, "structure_after_dft": {"cell_A": [[-1.652, 8.583, 0.0], [-9.911, -5.722, 0.0], [0.0, 0.0, 30.425]], "symbols": ["Mo", "Se", "Se", "Mo", "Se", "Se", "Mo", "Se", "Se", "Mo", "Se", "Se", "Mo", "Se", "Se", "Mo", "Se", "Se", "Mo", "Se", "Se", "Mo", "Se", "Se", "Mo", "Se", "Se", "Mo", "Se", "Se", "Tl", "Tl", "Tl", "Tl", "Tl", "Tl", "Tl", "Tl", "Tl", "Tl", "Tl", "Tl", "Tl", "Tl", "Tl", "Tl", "Tl", "Tl", "Tl", "Tl", "Tl", "Tl", "Tl", "Tl", "Tl", "Tl", "Tl", "Tl", "Tl", "Tl", "Tl", "Tl", "Tl", "Tl", "Tl", "Tl", "Tl", "Tl", "Tl", "Tl"], "positions_A": [[-9.525, -3.31, 21.74], [-9.535, -1.407, 23.403], [-9.526, -1.405, 20.071], [-11.179, -0.457, 21.739], [-11.183, 1.454, 23.394], [-11.176, 1.452, 20.079], [-6.234, -3.314, 21.755], [-6.226, -1.398, 23.405], [-6.229, -1.399, 20.113], [-7.889, -0.444, 21.751], [-7.882, 1.462, 23.407], [-7.873, 1.463, 20.09], [-9.53, 2.417, 21.742], [-9.537, 4.318, 23.406], [-9.527, 4.32, 20.07], [-4.564, -0.445, 21.748], [-4.567, 1.459, 23.407], [-4.576, 1.457, 20.075], [-6.221, 2.409, 21.754], [-6.223, 4.321, 23.407], [-6.236, 4.317, 20.1], [-1.274, -0.455, 21.737], [-1.27, 1.456, 23.392], [-1.268, 1.457, 20.08], [-2.926, 2.413, 21.739], [-2.922, 4.319, 23.396], [-2.926, 4.321, 20.073], [-4.574, 5.278, 21.742], [-4.57, 7.18, 23.403], [-4.576, 7.18, 20.068], [0.012, 0.028, 17.065], [-2.648, 2.332, 17.079], [-6.292, -1.751, 16.958], [-5.264, 4.615, 17.01], [-8.952, 0.524, 17.069], [-2.154, 5.469, 16.192], [-3.14, -0.811, 16.24], [-8.418, 3.671, 16.233], [-5.791, 1.433, 16.252], [-9.42, -2.59, 16.188], [-10.241, 1.717, 14.066], [-1.322, 1.144, 14.066], [-6.607, 5.722, 14.066], [-3.964, 3.433, 14.066], [-7.598, -0.572, 14.066], [-0.826, 4.292, 13.121], [-3.469, 6.58, 13.121], [-7.103, 2.575, 13.121], [-4.46, 0.286, 13.121], [-8.094, -3.719, 13.121], [-8.92, 0.572, 11.095], [-11.563, 2.861, 11.095], [-5.286, 4.578, 11.095], [-2.643, 2.289, 11.095], [-6.277, -1.717, 11.095], [-9.415, -2.575, 10.098], [-2.147, 5.436, 10.098], [-5.781, 1.43, 10.098], [-3.138, -0.858, 10.098], [-8.424, 3.719, 10.098], [-7.598, -0.572, 8.041], [-10.241, 1.717, 8.041], [-3.964, 3.433, 8.041], [-1.322, 1.144, 8.041], [-6.607, 5.722, 8.041], [-8.094, -3.719, 7.096], [-10.737, -1.43, 7.096], [-4.46, 0.286, 7.096], [-3.469, 6.58, 7.096], [-7.103, 2.575, 7.096]]}}], "run_times": ["starting structure from the learned potential PET-MAD, 2 runs (60 to 70 atoms): 37 to 40 s each on 16 vCPUs (AMD EPYC).", "r²SCAN+rVV10 relaxation in our DFT code, 2 runs (60 to 70 atoms): 275 to 731 s each on 16 vCPUs (AMD EPYC, Intel Xeon).", "r²SCAN+rVV10 single point in our DFT code (60 atoms): 117 s on 16 vCPUs (AMD EPYC).", "r²SCAN+rVV10 single points on the whole and its two parts in our DFT code, 2 runs (60 to 70 atoms): 86 to 112 s each on 16 vCPUs (AMD EPYC, Intel Xeon).", "r²SCAN+rVV10 single point in our DFT code (70 atoms): 85 s on 60 vCPUs (AMD EPYC)."]}